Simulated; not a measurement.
{"formula": "AsSeI", "space_group": "P2_1/c", "property": "an insulator's gap by self-consistent GW, the same whatever the starting functional", "method": {"name": "QSGW, starting from the crystal as relaxed in r²SCAN+rVV10", "program": "VASP 6.6.1; our DFT code", "as_run": ["QSGW, by VASP on top of our DFT code's G₀W₀, on the structure that r²SCAN+rVV10 relaxed in our DFT code, without spin–orbit coupling or phonons. Starting from HSE06, the levels and orbitals are iterated in both G and the screening."], "by_quantity": ["band gap, least direct gap: QSGW"], "in_general": "Quasiparticle self-consistent GW iterates the levels and orbitals until they reproduce themselves, so it doesn't depend on the starting functional. Its screening lacks the attraction between electrons and holes and is too weak, so its gaps were 0.55 eV wider than measured ones on average over 154 crystals (Großmann and colleagues, 2025). Spin–orbit coupling and phonons, which both narrow gaps, are left out. Our DFT code calculates the first step and VASP the further cycles. Our own scripts extrapolate the first step in plane waves and k-points, add the cycles' change, corrected for their coarse mesh, and interpolate onto denser bands."}, "notes": ["QSGW, by VASP on top of our DFT code's G₀W₀, on the structure that r²SCAN+rVV10 relaxed in our DFT code, without spin–orbit coupling or phonons. Starting from HSE06, the levels and orbitals are iterated in both G and the screening."], "values": {"band_gap_by_QSGW_in_eV": 2.56, "least_direct_gap_by_QSGW_in_eV": 2.63}, "structure": {"cell": {"a": 8.903, "b": 4.097, "c": 13.001, "beta": 130.51}, "sites": [["As", "4e", 0.2207, 0.1269, 0.3616], ["Se", "4e", 0.0882, 0.5458, 0.1853], ["I", "4e", 0.3587, -0.0036, 0.0808]], "relaxed_in": "r²SCAN+rVV10", "starting_structure": "a measured one from the Crystallography Open Database"}, "notes_on_the_results": {"notes": ["Band gap by QSGW: 2.56 eV, indirect, from Γ to the zone-boundary point k = (0.5, 0, 0). The least direct gap is 2.63 eV, at the zone-boundary point k = (0.5, 0, 0). Here k is in the reciprocal axes of the conventional cell.", "Between the two edge states HSE06 gives a gap of 2.06 eV, one step of GW from it gives 2.40 and QSGW gives 2.56.", "Spin–orbit coupling narrows r²SCAN's gap by 0.05 eV, which isn't included."], "on_the_method": {"caveats": ["The numerical error is about ±0.12 eV, its largest part from interpolating between the mesh's k-points."], "uncertainty_of_the_calculation": {"band gap": "0.12 eV"}}}, "run_times": {"this_calculation": ["Our DFT code, G₀W₀@HSE06 quasiparticle energies with their ground state, 2 runs (12 atoms, 915 bands, 100 eV screening cutoff): 7.3 min (8 k-points) and 21 min (20 k-points) on 16 vCPUs.", "Our DFT code, G₀W₀@r²SCAN quasiparticle energies with their ground state, 3 runs (12 atoms, 2 k-points): from 1.7 min (915 bands, 100 eV screening cutoff) to 39 min (1,831 bands, 165 eV screening cutoff) on 4 vCPUs (Intel Xeon), summing to 44 min.", "Our DFT code, G₀W₀@r²SCAN quasiparticle energies with their ground state (12 atoms, 2 k-points, 3,528 bands, 260 eV screening cutoff): 29 min on 16 vCPUs (Intel Xeon).", "Our DFT code, r²SCAN+rVV10 single point with band energies, 2 runs (12 atoms, 30 k-points): 24 s (bands at 7 k-points) and 26 s (bands at 2 k-points) on 4 vCPUs (Intel Xeon).", "Our DFT code, r²SCAN single point, 2 runs (12 atoms): 16 s (30 k-points) and 32 s (108 k-points) on 4 vCPUs (Intel Xeon).", "Our DFT code, r²SCAN single point with band energies (12 atoms, 30 k-points, bands at 85 k-points): 11 s on 16 vCPUs (AMD EPYC).", "Our DFT code, r²SCAN single point with band energies, 2 runs (12 atoms, 30 k-points): 16 s (bands at 22 k-points) and 18 s (bands at 2 k-points) on 4 vCPUs.", "Our DFT code, r²SCAN+SOC single point with band energies (12 atoms, 30 k-points, with a search for the band edges over many further k-points): 9.8 min on 16 vCPUs (AMD EPYC)."]}}